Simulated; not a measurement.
{"material": "amorphous Mo₅₈N₃₃Ti₉", "nominal_atomic_percent": {"Mo": 58.0, "N": 33.0, "Ti": 9.0}, "how_its_cells_were_made": "The learned potential PET-MAD-S 1.6 cooled 6 melts of about 100 atoms (starting temperature 3100 to 3500 K) at 68 to 77 K/ps, with its pressure corrected to DFT's, to 45% of their starting temperature, and then to 300 K in a few ps. VASP, in r²SCAN at one k-point, without spin, then relaxed each glass's atoms and volume at 0 K. Springs keep nitrogen atoms from pairing while a cell is hot, so a real melt might lose that nitrogen as gas. So fast a quench leaves more disorder than a real glass has, and the composition may really crystallise or unmix.", "cells": 6, "density": {"method": "The volume that VASP's r²SCAN gave after the learned potential's quench.", "known_error": "Against 31 measured amorphous metals it was 3% high on average, and its root-mean-square error in a change was 9%.", "g_per_cm3": 8.43}, "resistivity": {"method": "Calculated by the Kubo–Greenwood formula, in r²SCAN without spin, by our plane-wave PAW DFT code, at 500 eV on a shifted 3×3×3 mesh. The formula's delta function is broadened to a half-width of 0.1 eV at 1/e of its height. The cells' conductivities are averaged over the axes and then over the cells. The structure is VASP's relaxed one, with no thermal motion, so the temperature enters only by the Fermi function. Spin–orbit coupling, localisation beyond the cell, and a real sample's impurities, voids and surfaces are left out.", "known_error": "It narrowly missed our bar on 93 measured amorphous metals with under 40% of Mn, Fe and Co. It was about 10% low on average, and the root-mean-square error of the logarithm was 26% (32% among films), against 53% for one constant. By a split made afterwards, the 71 that are based on transition metals give 21% against 28%, with 83% of clearly different pairs in the right order, where our bar is 85%. All ten that measure over 300 µΩ cm came out at 0.4 to 0.7 of that. Only one of the 93 held nitrogen, and none was a boride or phosphide of an early transition metal.", "numerical_tests": "In tests on other cells, a 4×4×4 mesh moved seven resistivities by −2 to +7%. In PBEsol, 200 atoms moved three glasses' by about 1%, and raised a better conductor's by 19%. Our own sum on VASP's matrix elements agreed within 3% in three cells, in r²SCAN and PBEsol.", "cautions": ["Some of these results are doubtful; see the notes after them."], "at_300_k_microohm_cm": 188.0, "its_standard_error_over_the_cells": 2.0, "by_cell_microohm_cm": {"1": 191.0, "2": 184.0, "3": 194.0, "4": 189.0, "5": 179.0, "6": 191.0}, "at_other_broadenings_microohm_cm": {"0.05 eV": 200.0, "0.2 eV": 180.0, "0.4 eV": 168.0}, "notes_on_the_results": {"cautions": ["In cell 2, Bragg reflections are stronger than in most of our glasses, and such partial order can lower the resistivity.", "In cells 1, 2, 3, 4 and 6, the program found no broadening at which the conductivity is level at 300 K.", "Among the checked alloys that were calculated at 100 to 200 µΩ cm, one constant did as well as this method (22%), so a small difference from another such alloy may not be real."]}}, "thermal_conductivity": {"method": "The electrons' part is from the same Kubo–Greenwood sums, in r²SCAN without spin, by our plane-wave PAW DFT code. The vibrations' part is by the harmonic theory of Allen and Feldman, in r²SCAN without spin, by our plane-wave PAW DFT code. That relaxed the atoms of cells 1 and 2 again, and found the force constants by perturbation theory, at 500 eV and Γ with the levels smeared by 0.2 eV. They were interpolated to 4×4×4 wavevectors, and the theory's delta function was given a standard deviation of 0.75 meV. The structure is frozen at every temperature. Anharmonicity and the long free paths of sound waves are left out.", "known_error": "It failed our check on 17 totals from laboratories, with a root-mean-square error of the logarithm of 44%, against 42% for a guess from one resistivity for all. Without one paper's three Fe–Sn films, whose values are indirect, those are 27 and 39%. By a split made afterwards, the seven non-magnetic ones, all bulk glasses of Zr or Pd, give 9 and 15%, but are too few to judge by. The electrons' part has the resistivity's error. In five non-magnetic glasses the vibrations' part was 0.4 to 0.8 of what the measured total leaves after the Wiedemann–Franz law. Only room temperature was compared.", "total_at_300_k_w_per_m_k": 4.6, "electrons_part_at_300_k_w_per_m_k": 3.91, "their_lorenz_number_v2_per_k2": 2.45e-08, "vibrations_part_at_300_k_w_per_m_k": 0.69, "total_by_temperature_w_per_m_k": {"100 K": 1.79, "150 K": 2.53, "200 K": 3.23, "250 K": 3.92, "300 K": 4.6, "400 K": 5.98, "500 K": 7.4, "600 K": 8.85}}, "thermopower": {"method": "The same Kubo–Greenwood sums, in r²SCAN without spin, by our plane-wave PAW DFT code.", "known_error": "It isn't converged in the mesh or the broadening, and halving or doubling that flipped its sign in about a third of 270 alloys. In three papers' nine glasses, eight of them based on Ca or Ga, its sign was right, and its root-mean-square error was 4 µV/K, against 6 for guessing zero. It didn't follow their changes with composition.", "at_300_k_microvolt_per_k": -2.3, "its_standard_error_over_the_cells": 0.6, "at_other_broadenings_microvolt_per_k": {"0.05 eV": -5.0, "0.2 eV": -1.3}}, "density_of_states": {"method": "Our sums over the same levels, in r²SCAN without spin, by our plane-wave PAW DFT code, each broadened by exp(−x²/s²) with s = 0.15 eV, and counting both spins.", "known_error": "It wasn't checked against measurements. A measured Sommerfeld coefficient is larger than the bare one, by the electrons' coupling to vibrations and spins.", "at_the_fermi_level_per_ev_and_atom": 0.51, "bare_sommerfeld_coefficient_mj_per_k2_and_mole_of_atoms": 1.2, "by_depth_below_the_fermi_level_per_ev_and_atom": {"0.5 eV": 0.58, "1 eV": 0.64, "1.5 eV": 0.69, "2 eV": 0.73, "2.5 eV": 0.77, "3 eV": 0.77, "3.5 eV": 0.7, "4 eV": 0.52, "4.5 eV": 0.36, "5 eV": 0.43, "5.5 eV": 0.53, "6 eV": 0.69, "6.5 eV": 0.7, "7 eV": 0.66, "7.5 eV": 0.52, "8 eV": 0.13}}, "thermodynamics": {"method": "Our harmonic sums over the modes of cells 1 and 2, in r²SCAN without spin, by our plane-wave PAW DFT code, at constant volume and with no part for electrons or spins.", "known_error": "They weren't checked against measurements. They leave out anharmonicity, expansion, the glass transition and the configurational entropy.", "heat_capacity_j_per_g_k": {"100 K": 0.158, "150 K": 0.224, "200 K": 0.268, "250 K": 0.298, "300 K": 0.319, "400 K": 0.344, "500 K": 0.358, "600 K": 0.366}, "vibrational_entropy_at_300_k_j_per_k_and_mole_of_atoms": 23.7, "zero_point_energy_mev_per_atom": 54.8}, "run_times": ["r²SCAN ground state and Kubo–Greenwood sums in our DFT code, 6 runs (98 to 102 atoms): 155 to 206 s each on 16 vCPUs (AMD EPYC).", "r²SCAN relaxation, perturbation theory and Allen–Feldman sums in our DFT code, 2 runs (98 to 102 atoms): 516 to 584 s each on 16 vCPUs (AMD EPYC)."]}